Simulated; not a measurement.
{"formula": "Ir2TaIn", "space_group": "P4/mmm", "property": "Mössbauer parameters", "of": {"nucleus": "193Ir"}, "method": {"name": "r²SCAN", "program": "dft", "known_error": "These runs use's own PAW data, which differ from the ground state's."}, "notes": ["Spin–orbit coupling is left out, which can move the gradients at and beside Ir, Ta and In. In our tests it moved some heavy elements' by next to nothing, and Bi's in Bi₂Se₃ by over half."], "values": {"sites": {"Ir": {"isomer_shift_mm_per_s": 0.23, "quadrupole_splitting_mm_per_s": 1.53, "Vzz_1e21_V_per_m2": 9.91, "asymmetry": 0, "Vzz_axis": "along c"}}}, "structure": {"cell": {"a": 2.952, "c": 7.507}, "sites": [["Ir", "2g", 0, 0, 0.2385], ["Ta", "1c", 0.5, 0.5, 0], ["In", "1d", 0.5, 0.5, 0.5]], "relaxed_in": "r²SCAN", "starting_structure": "a calculated one from the Alexandria database"}, "ground_state": {"method": "r²SCAN", "program": "dft", "energy_above_hull_meV_per_atom": 79, "magnetic_order": "none"}, "notes_on_the_results": {"notes": ["The parameters are for atoms at rest. Velocities are for the γ ray of 73 keV. The splitting has the sign of eQVzz, for the ground level's tabulated quadrupole moment Q of +751 mb (Stone, IAEA, INDC(NDS)-0833, 2021).", "By Löwdin's projections in the DFT code, Ir's d orbitals hold 8.06 electrons, and dxy + dx²−y² − (dxz + dyz)/2 − dz² is −0.10, with z along the axis of Vzz. These counts move charge from anions to cations, so they compare only between sites with like neighbours, and to about 0.03 electron. A positive imbalance makes Vzz more positive, but uneven p orbitals, which aren't counted, often outweigh it.", "The isomer shift is against Ir metal, from the density at the nucleus by a straight line that is fitted to the measured shifts of 7 sites. So few sites make the known error itself unsure, and five of them are complex ions, which we calculated in salts of our own choice."]}, "run_times": {"this_property": ["r²SCAN single point with electric field gradients (4 atoms, 15,680 k-points): 2.1 min on 4 vCPUs (Intel Xeon).", "r²SCAN single point with electric field gradients on a coarser k-mesh as a check (4 atoms, 6,174 k-points): 48 s on 4 vCPUs (Intel Xeon).", "r²SCAN single point (4 atoms, 3,072 k-points): 23 s on 4 vCPUs (Intel Xeon).", "Together these used 13 vCPU-minutes."]}}